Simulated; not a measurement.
{"film": "amorphous In–Ga–Zn oxide (In:Ga:Zn = 2:2:1)", "defect": "a proton", "series": "Protons in whole cells of amorphous In–Ga–Zn oxides, from film to film", "method": "Plane-wave PAW DFT in our DFT code, at the one k-point (¼, ¼, ¼) and at the film's own fixed lattice. r²SCAN found the structures, with the middle of a smooth cutoff at 330 eV in the searches and then at 540 eV. HSE06, DD-PBE0 and HISS are single points at those structures, at 510 eV. DD-PBE0 has 1/ε∞ = 0.278 of exact exchange, by the film's calculated ε∞, and HISS is a double range-separated hybrid. An even number of electrons was relaxed without spin, and then tested for a lower magnetic state in r²SCAN, but not in the hybrids. \"HSE06, relaxed\" has each structure converged again in HSE06. The search alone was at the k-point (½, ½, ½). A site is named by the metals about its O in the perfect film. The proton was relaxed from three starts on every O, and from more on the lower ones, with no anneal of the film. The hydride was relaxed in holes throughout the cell, and again about the lowest. A minimum or a hop wasn't kept if its atoms that move over 0.5 Å are 20 or more, and form a chain across the cell, and so join their own images. A glass can relax for good when it's disturbed. So at low or limiting minima the defect was undone and the film relaxed, and any gain of over 0.05 eV was added back there, and at each minimum that is nearer to that film than to the first. That test can miss a gain, so a low site may still owe some of its depth to one. It can also find a gain that a form hadn't taken, which puts that form too high. At −1, H was also searched throughout the cell as a hydroxyl beside two electrons that metals trap, mostly by drawing two metals together as the O between them made way. That search was at (¼, ¼, ¼), and passed over any form whose undoing left the glass itself lower. Each such form has its own correction for images. It had no hops, so how fast it arises is unknown. Hops between those minima were then tried in rounds, the likeliest to carry the flow first, by nudged elastic bands or from guessed saddles, and each saddle was converged and relaxed down both sides. It gets the lesser of their gains, and lies no lower than either. A converged elastic band also joins its own ends, at its top, and a low one that failed to was run longer, with twice the images. A band can step over a narrow saddle or a gain, or pass through a minimum or a hop that spans the cell, and so may join its ends too low. The search paired only minima whose O lie within 3.5 Å in the perfect film, and tried at most two hops between two O. But the film can shift two O together, so a last stage also allowed pairs whose O lie further apart, and any hop that was guessed to be low. It tried those that were likely to lower the way across, in up to six rounds. The long-range barrier is the top of the lowest way that was found from a site to its own periodic image, over the cell's lowest site, without the zero-point energy. The diffusivity D is that of one defect in equilibrium on the whole periodic network, as the mean of three axes. The search aims at the lowest way in any direction, so D is often that of one channel, which repeats from cell to cell. Rates are from harmonic transition-state theory with quantum modes and no thermal expansion, times Skodje and Truhlar's tunnelling factor for a parabolic barrier. A prefactor is one saddle's rate divided by exp(−barrier/kT), so it includes the zero-point energy, which the barrier leaves out. Every method's rate has r²SCAN's prefactor, in which any other mode within 15 cm⁻¹ of zero counts as 15. The modes are the whole cell's, at the search's settings. A site's share of the time includes its vibrations' free energy, and a rate from the lowest site counts only for that site's share. Only the sites and saddles that matter most were converged at 540 eV, and have their own hybrids and modes. The rest keep the search's energies, moved as those moved on average, though a hybrid can reorder them by a few tenths of an eV. A linear fit of ours, of the hybrids' energies to interatomic distances, then picked any further minima of charge +1 that a hybrid might put under the lowest, and up to three of those were converged too. One was passed over if it lay in another relaxed film, or if its own or a neighbour's undoing showed a gain in r²SCAN, or by that fit one of over half its depth in a hybrid. No value is the fit's. It also picked saddles to converge, where their assumed heights made a hybrid's way across seem too low or too high. A step's free energy is never taken as lower than that of either end. Where unconverged minima more than halved D in that way, the weightiest were converged too. A missed hop would make D too low, and a missed deeper site too high. A real film also has rarer and deeper sites than one cell, and other defects that trap, so fewer defects should move more slowly there. A formation energy has the Fermi level at the same method's conduction edge, with the atoms at rest, counts O from ½O₂ and H from ½H₂, and has Kumagai and Oba's correction for a charge's images, as the mean over the cell's converged structures at that charge. The level is the Fermi level at which the lowest forms that were found at the two charges tie, wherever they lie in the cell. It's counted from that edge, so one in the gap is negative. D at the edge is for the Fermi level at the conduction edge, if the proton freely becomes the cell's lowest hydride or, where that was searched, its lowest hydroxyl beside two trapped electrons, which are assumed not to move. It counts H's own three modes in each. A hydride can in fact hop, which may raise it by several decades where the (+1/−1) level is in the gap, while a lower form at −1 would lower it. In, Ga and Zn count as bonded to O within 2.65, 2.35 and 2.5 Å, and to H within 2.45, 2.2 and 2.25. A bond to O is broken or made if it passes that by 0.15 Å on both sides.", "film's_making": "The film is modelled by 8 cubic, periodic and stoichiometric cells of 168 atoms, with no surface and no hydrogen of their own. A learned potential cooled each from a melt, at 10 K/ps from 1,900 to 700 K, at no pressure. r²SCAN relaxed the cells to zero pressure, though a cube keeps a shear stress of about 1 GPa, and aged them: it put a vacancy (neutral, and +2) or a proton at each O, or a hydride beside each metal atom, relaxed, undid that and relaxed again, and kept any form that was over 0.04 eV lower with no O–O or metal–metal bond. A wider search can still find lower ones. A sputtered or ALD film isn't made so, and its structure may differ.", "known_errors": "In six cells of different compositions, r²SCAN's search went on with more starts at every O and about 70% more hops, but within its limits on which minima it pairs. That moved the barrier by at most 0.04 eV (3%), and D at 300 °C by at most 0.4 of a decade. An anneal by a learned potential, of 32 ps at up to 900 K, then led to a deeper site in two, by 0.12 and 0.18 eV (9 and 15% of the barrier, and about a decade in D), or in all six, by up to 0.5, if changes that span the cell count. In 14 cells the lowest site and the two weightiest saddles were converged again in a cell eight times as large, in r²SCAN at the lower cutoff and with no new search. The heights of 27 saddles moved by 0.12 eV (root mean square; 9% of the mean barrier), and by up to 0.3, while 1 didn't converge. None of those cells was of lowered density. Some of a site's depth in a hybrid may be a gain of the film's that r²SCAN lacks. The remaining tests were of single hops in such films. At the full cutoff and with opposite finite differences, 12 hops' r²SCAN prefactors moved by 0.08 of a decade (root mean square; 20%), but the harmonic approximation itself wasn't tested. At the same structures, 31 r²SCAN barriers differed in VASP by 0.05 eV (root mean square; 6%). Against the RPA at the same structures, 36 barriers of defects with H were on average 12% lower in r²SCAN, and 7 to 8% in HSE06 and DD-PBE0, while HISS's scattered by 12%. For 24 of bare vacancies, the root mean square difference was 5% in HSE06 and DD-PBE0, 10% in r²SCAN and 14% in HISS.", "lab_check": "For H⁺ in crystalline In₂O₃, HSE06's diffusivity at 450 °C was 6 times the measured one, within our bar of 30 times, but its activation energy was 44% (0.21 eV) too high, which misses our bar of 25%. In amorphous InGaZnO₄, HSE06's diffusivity (a geometric mean of eight cells) was off from four measured ones by a factor of 12 (from the logarithms' root mean square), within the bar of 30, being about 12 times too low at 100 °C and 19 times too high at 400. Its activation energy was 54% (0.44 eV) over the slope through those four, which misses the bar of 25%, and the other methods' were 46 to 68% over. The search was widened after the first comparison, in which HSE06 had a factor of 14 and 61%. The four are from one study, by way of a later paper's figure, of films rich in H whose ratio we took to be 1:1:1, and don't lie on one line: deuterium's slope up to 200 °C is 0.89 eV, and H's from 300 °C is 1.29. In crystalline ZnO, where we set no bar as measured slopes disagree, HSE06's diffusivity at 300 °C was about 85 times two measured ones, which traps may lower. Models of films' anneals and transistors' drift that were built on like calculations have missed their tests against measurements.", "cell": {"name": "cell 5", "atoms": "In28 Ga28 Zn14 O98", "side_Å": 12.82, "film's_density_g/cm³": 5.88, "defects_per_cm³": "5e+20"}, "search": "438 relaxations and 361 tried hops (1 of them in the last stage) gave 331 minima and 290 saddles that were kept. Of those, 7 sites and 11 tops were converged at 540 eV and kept, which in r²SCAN at 300 °C have 94% of the defect's time and 86% of the resistance. The main ones are given.", "lowest_sites": [{"site": "O 86 (InGaZn)", "hydrogen": [{"nearest_O_Å": 0.997, "next_O_Å": 1.79, "between_those_O_Å": 2.75, "nearest_O's_metals": "Ga at 1.89 Å (4 O), Zn at 1.99 Å (4 O)", "Bader_charge_e": 0.62}], "film's_change": {"furthest_move": "Ga by 1.19 Å", "move_over_0.5_Å": "1 Ga, 1 Zn, 2 O and 1 In", "bonds_broken": "1 In–O, 2 Ga–O and 2 Zn–O", "bonds_made": "1 In–O, 1 Ga–O and 1 Zn–O"}, "over_the_lowest_eV": {"r²SCAN": 0.0, "HSE06": 0.0, "DD-PBE0": 0.0, "HISS": 0.0, "HSE06, relaxed": 0.0}, "share_of_the_defect's_time_in_r²SCAN": {"100 °C": "91%", "400 °C": "44%"}}, {"site": "O 78 (In2Zn)", "hydrogen": [{"nearest_O_Å": 0.989, "next_O_Å": 1.67, "between_those_O_Å": 2.66, "nearest_O's_metals": "In at 2.11 Å (5 O), In at 2.17 Å (6 O)", "Bader_charge_e": 0.61}], "film's_change": {"furthest_move": "Zn by 0.89 Å", "move_over_0.5_Å": "2 Zn, 2 O and 1 In", "bonds_broken": "1 In–O, 1 Ga–O and 2 Zn–O", "bonds_made": "3 In–O and 2 Zn–O"}, "over_the_lowest_eV": {"r²SCAN": 0.1, "HSE06": 0.12, "DD-PBE0": 0.11, "HISS": 0.06, "HSE06, relaxed": 0.13}, "share_of_the_defect's_time_in_r²SCAN": {"100 °C": "1%", "400 °C": "2%"}}, {"site": "O 71 (In3)", "hydrogen": [{"nearest_O_Å": 0.971, "next_O_Å": 2.37, "between_those_O_Å": 3.02, "nearest_O's_metals": "In at 2.20 Å (6 O), In at 2.26 Å (6 O), In at 2.58 Å (6 O)", "Bader_charge_e": 0.59}], "film's_change": {"furthest_move": "O by 1.11 Å", "move_over_0.5_Å": "2 O, 1 Ga, 1 Zn and 1 In", "bonds_broken": "2 Ga–O and 2 Zn–O", "bonds_made": "2 In–O, 1 Ga–O and 1 Zn–O"}, "over_the_lowest_eV": {"r²SCAN": 0.19, "HSE06": 0.28, "DD-PBE0": 0.29, "HISS": 0.33, "HSE06, relaxed": 0.29}, "share_of_the_defect's_time_in_r²SCAN": {"100 °C": "4%", "400 °C": "26%"}}], "lowest_way_across_in_r²SCAN": {"steps": 14, "sites": "O 134 (InGaZn), O 92 (Ga2Zn), O 77 (In3), O 86 (InGaZn), O 109 (InGa2), O 164 (In2Ga), O 145 (In2Ga), O 91 (InGaZn), O 134 (InGaZn)"}, "limiting_steps": [{"step": "the proton moves to another O", "top": "a saddle", "sites": ["In2Zn2", "InGaZn"], "H_moves_Å": 1.59, "film's_change": {"furthest_move": "Zn by 0.45 Å", "bonds_made": "1 Zn–O"}, "hydrogen": [{"nearest_O_Å": 1.262, "next_O_Å": 1.28, "between_those_O_Å": 2.53, "nearest_O's_metals": "Ga at 1.96 Å (5 O), Zn at 2.15 Å (4 O), In at 2.33 Å (5 O)", "Bader_charge_e": 0.6}], "atoms_within_3.5_Å_of_the_moving_H_xyz": "H 0.00 0.00 0.00; O -0.43 0.75 0.92; O 0.46 -0.92 -0.75; In 0.51 -2.35 0.76; Zn -1.90 -1.10 -1.35; O -1.98 -1.61 0.51; Ga -2.05 -0.01 1.71; Zn 2.49 -0.49 -1.13; In 1.51 0.90 2.20; O 0.98 -1.22 2.53; Zn -0.98 2.79 0.52; O 2.89 0.66 0.57; O 2.03 1.14 -2.03; O -2.36 0.58 -2.02", "imaginary_wavenumber_cm⁻¹": 1264, "over_the_lowest_site_eV": {"r²SCAN": 1.33, "HSE06": 1.5, "DD-PBE0": 1.54, "HISS": 1.71, "HSE06, relaxed": 1.49}, "prefactor_from_r²SCAN's_lowest_site_THz": {"100 °C": 33000.0, "200 °C": 8100.0, "300 °C": 3800.0, "400 °C": 2300.0}, "share_of_the_network's_resistance_in_r²SCAN": {"100 °C": "66%", "400 °C": "36%"}}, {"step": "the proton turns on its O", "top": "a saddle", "sites": ["In2Ga"], "H_moves_Å": 1.76, "film's_change": {"furthest_move": "O by 1.19 Å", "move_over_0.5_Å": "2 O, 1 Ga and 1 In", "bonds_broken": "1 In–O, 1 Ga–O and 1 Zn–O", "bonds_made": "1 In–O and 2 Ga–O"}, "hydrogen": [{"nearest_O_Å": 0.992, "next_O_Å": 1.75, "between_those_O_Å": 2.74, "nearest_O's_metals": "Ga at 1.90 Å (4 O), In at 2.10 Å (5 O)", "Bader_charge_e": 0.6}], "atoms_within_3.5_Å_of_the_moving_H_xyz": "H 0.00 0.00 0.00; O -0.16 0.96 -0.19; O 0.12 -1.71 0.33; In 0.46 -0.79 2.21; In -1.58 0.65 -1.70; Ga -1.13 1.81 1.21; O -2.76 -0.39 -0.21; In 0.65 -2.14 -1.73; O -1.28 0.47 2.48; O 1.79 0.66 2.13; O 1.23 -0.18 -2.68; O -1.40 -1.39 -2.29", "imaginary_wavenumber_cm⁻¹": 39, "over_the_lowest_site_eV": {"r²SCAN": 1.07, "HSE06": 1.17, "DD-PBE0": 1.18, "HISS": 1.26, "HSE06, relaxed": 1.17}, "prefactor_from_r²SCAN's_lowest_site_THz": {"100 °C": 48.0, "200 °C": 44.0, "300 °C": 42.0, "400 °C": 41.0}, "share_of_the_network's_resistance_in_r²SCAN": {"100 °C": "16%", "400 °C": "22%"}}, {"step": "the proton moves to another O", "top": "a saddle", "sites": ["InGaZn", "InGaZn"], "H_moves_Å": 2.02, "film's_change": {"furthest_move": "O by 0.35 Å"}, "hydrogen": [{"nearest_O_Å": 1.228, "next_O_Å": 1.26, "between_those_O_Å": 2.48, "nearest_O's_metals": "Zn at 1.93 Å (5 O), Ga at 2.08 Å (5 O), In at 2.16 Å (5 O)", "Bader_charge_e": 0.6}], "atoms_within_3.5_Å_of_the_moving_H_xyz": "H 0.00 0.00 0.00; O -0.61 -0.16 -1.05; O 0.45 0.11 1.18; Zn -0.29 -2.06 -0.97; Zn 0.20 2.09 1.11; Ga -0.85 -0.84 2.13; In -2.49 0.82 -0.65; O -0.68 -2.46 0.94; Ga 0.52 0.34 -2.73; O 0.76 1.95 -1.89; O -1.44 2.49 0.10; O -2.57 -0.29 1.28; O 1.87 -2.20 -0.64; O 0.70 -1.49 -3.09", "imaginary_wavenumber_cm⁻¹": 1049, "over_the_lowest_site_eV": {"r²SCAN": 1.33, "HSE06": 1.54, "DD-PBE0": 1.58, "HISS": 1.77, "HSE06, relaxed": 1.53}, "prefactor_from_r²SCAN's_lowest_site_THz": {"100 °C": 7100.0, "200 °C": 2300.0, "300 °C": 1200.0, "400 °C": 770.0}, "share_of_the_network's_resistance_in_r²SCAN": {"100 °C": "16%", "400 °C": "13%"}, "sets_the_barrier_in": ["r²SCAN"]}, {"step": "the proton moves to another O", "top": "a saddle", "sites": ["In2Ga", "In3"], "H_moves_Å": 1.9, "film's_change": {"furthest_move": "Zn by 0.94 Å", "move_over_0.5_Å": "1 Zn and 1 O", "bonds_broken": "1 Zn–O", "bonds_made": "1 Zn–O"}, "hydrogen": [{"nearest_O_Å": 1.207, "next_O_Å": 1.27, "between_those_O_Å": 2.47, "nearest_O's_metals": "In at 2.06 Å (5 O), In at 2.10 Å (5 O)", "Bader_charge_e": 0.61}], "atoms_within_3.5_Å_of_the_moving_H_xyz": "H 0.00 0.00 0.00; O 0.66 0.88 -0.51; O -0.59 -0.96 0.59; In -0.70 0.33 2.24; In 1.39 -0.30 -2.03; Ga -2.43 -1.50 0.48; O 0.74 -2.31 -1.65; O -2.61 -0.52 -1.23; In 1.12 2.77 0.28; O -0.55 2.47 1.73; O -0.53 -0.05 -3.08; Zn -2.05 1.08 -2.13; In -1.28 -1.87 -2.21; O 2.37 -1.59 1.51; O 1.19 0.72 2.92; O -2.77 0.02 1.83; In 2.01 -2.83 -0.03", "imaginary_wavenumber_cm⁻¹": 986, "over_the_lowest_site_eV": {"r²SCAN": 1.36, "HSE06": 1.43, "DD-PBE0": 1.45, "HISS": 1.54, "HSE06, relaxed": 1.42}, "prefactor_from_r²SCAN's_lowest_site_THz": {"100 °C": 130.0, "200 °C": 58.0, "300 °C": 36.0, "400 °C": 26.0}, "share_of_the_network's_resistance_in_r²SCAN": {"100 °C": "0%", "400 °C": "0%"}, "sets_the_barrier_in": ["HSE06", "DD-PBE0", "HISS", "HSE06, relaxed"]}], "long-range_barrier_eV": {"r²SCAN": 1.33, "HSE06": 1.43, "DD-PBE0": 1.45, "HISS": 1.54, "HSE06, relaxed": 1.42}, "its_range_across_methods": {"eV": 0.2, "percent_of_their_mean": 14}, "that_barrier_plus_the_lowest_site's_formation_energy_eV": {"r²SCAN": -0.04, "HSE06": 0.13, "DD-PBE0": 0.54, "HISS": 0.53, "HSE06, relaxed": 0.16}, "level_(+1/−1)_between_the_lowest_forms,_with_H⁻_alone_at_−1,_from_the_conduction_edge_eV": {"r²SCAN": 0.98, "HSE06": 0.87, "DD-PBE0": 0.46, "HISS": 0.52, "HSE06, relaxed": 0.83}, "that_level_with_the_lower_of_H⁻_and_a_hydroxyl_beside_two_trapped_electrons_eV": {"r²SCAN": 0.84, "HSE06": 0.8, "DD-PBE0": 0.45, "HISS": 0.51, "HSE06, relaxed": 0.66}, "methods_agree_on_that_one's_sign": true, "note_on_it": "In r²SCAN and HSE06 it rests on a shallow trap, whose electrons the band may take in a larger cell.", "diffusivity": {"100 °C": {"log10_of_D_in_cm²/s": {"r²SCAN": -15.8, "HSE06": -18.0, "DD-PBE0": -18.5, "HISS": -20.5, "HSE06, relaxed": -17.8}, "range_in_decades": 4.7, "log10_of_D_at_the_edge": "the same", "proton's_over_deuteron's_in_r²SCAN": 5.7}, "200 °C": {"log10_of_D_in_cm²/s": {"r²SCAN": -12.7, "HSE06": -14.3, "DD-PBE0": -14.7, "HISS": -16.4, "HSE06, relaxed": -14.2}, "range_in_decades": 3.6, "log10_of_D_at_the_edge": "the same", "proton's_over_deuteron's_in_r²SCAN": 3.2}, "300 °C": {"log10_of_D_in_cm²/s": {"r²SCAN": -10.7, "HSE06": -11.9, "DD-PBE0": -12.3, "HISS": -13.6, "HSE06, relaxed": -11.9}, "range_in_decades": 2.9, "log10_of_D_at_the_edge": "the same", "proton's_over_deuteron's_in_r²SCAN": 2.3}, "400 °C": {"log10_of_D_in_cm²/s": {"r²SCAN": -9.4, "HSE06": -10.3, "DD-PBE0": -10.5, "HISS": -11.7, "HSE06, relaxed": -10.2}, "range_in_decades": 2.3, "log10_of_D_at_the_edge": "the same", "proton's_over_deuteron's_in_r²SCAN": 1.9}}, "Arrhenius_fit_of_D": {"activation_energy_eV": {"r²SCAN": 1.07, "HSE06": 1.28, "DD-PBE0": 1.33, "HISS": 1.47, "HSE06, relaxed": 1.27}, "log10_of_D0_in_cm²/s": {"r²SCAN": -1.3, "HSE06": -0.7, "DD-PBE0": -0.6, "HISS": -0.7, "HSE06, relaxed": -0.7}}, "notes": ["The defect was undone at 42 minima of charge +1, and the film gained under 0.05 eV at each."], "run_times": ["rough r²SCAN relaxations of a search, in our DFT code, 47 runs (168 atoms): 35 to 196 s each on 4 vCPUs (AMD EPYC, Intel Xeon).", "rough r²SCAN searches for saddles, from guesses or nudged elastic bands, with their descents, in our DFT code, 120 runs (169 atoms): 712 to 4,955 s each on 4 vCPUs (AMD EPYC, Intel Xeon).", "rough r²SCAN nudged elastic bands with twice the images, and their saddles and descents, in our DFT code (169 atoms): 1,116 s on 8 vCPUs (AMD EPYC).", "rough r²SCAN searches for saddles, from guesses or nudged elastic bands, with their descents, in our DFT code (169 atoms): 154 s on 8 vCPUs (AMD EPYC).", "rough r²SCAN relaxations of a search, in our DFT code (168 atoms): 27 s on 8 vCPUs (AMD EPYC).", "r²SCAN relaxation and single point, in our DFT code, 7 runs (169 atoms): 13 to 25 s each on one H200.", "single points in HSE06, DD-PBE0, HISS, with the search for lower states, in our DFT code, 14 runs (169 atoms): 37 to 61 s each on one H200.", "HSE06 relaxation and single point, in our DFT code, 6 runs (169 atoms): 20 to 32 s each on one H200.", "the whole cell's rough r²SCAN force constants, by finite differences, in our DFT code, 16 runs (169 atoms): 126 to 162 s each on one H200.", "HSE06 relaxation and single point, in our DFT code (169 atoms): 29 s on one H100.", "single points in HSE06, DD-PBE0, HISS, with the search for lower states, in our DFT code, 4 runs (169 atoms): 43 to 67 s each on one H100.", "r²SCAN saddle search and single point, in our DFT code, 9 runs (169 atoms): 14 to 18 s each on one H200.", "HSE06 saddle search and single point, in our DFT code, 9 runs (169 atoms): 28 to 61 s each on one H200.", "the molecule H₂ in each method, in our DFT code (2 atoms): 50 s on one H200.", "r²SCAN saddle search and single point, in our DFT code, 2 runs (169 atoms): 203 to 210 s each on 8 vCPUs (AMD EPYC).", "HSE06 saddle search and single point, in our DFT code, 2 runs (169 atoms): 31 to 57 s each on one H100.", "the whole cell's rough r²SCAN force constants, by finite differences, in our DFT code, 2 runs (169 atoms): 170 to 181 s each on one H100."]}